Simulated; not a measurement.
{"material": "Al₀.₆₈₇₅Ga₀.₃₁₂₅N/In₀.₁₈₇₅Al₀.₈₁₂₅N on Al₀.₆₈₇₅Ga₀.₃₁₂₅N(10−10)", "family": "junctions of wurtzite nitrides and oxides", "design": {"substrate": "Al0.6875Ga0.3125N", "face": "10-10", "first": "Al0.6875Ga0.3125N", "second": "In0.1875Al0.8125N"}, "junction": "Al₀.₆₈₇₅Ga₀.₃₁₂₅N/In₀.₁₈₇₅Al₀.₈₁₂₅N on Al₀.₆₈₇₅Ga₀.₃₁₂₅N(10−10)", "substrate": "Al0.6875Ga0.3125N", "face": "10-10", "method": "VASP 6.6.1, with our DFT code for larger cells. Each layer is strained to the substrate's lattice and relaxed in r²SCAN+rVV10. Its band edges are HSE06's, plus the shift that spin–orbit coupling gives the valence edge in r²SCAN. A superlattice of the two, relaxed in r²SCAN, lines them up. An alloy's conduction edge is the centre of its lowest unfolded valley. For the second layer, our DFT code then relaxed the small cell and several random ones of 256 atoms in r²SCAN+rVV10, under the same strain, and calculated their levels in HSE06. The random cells' mean edges take the place of the small cell's. They are lined up with that cell by the mean potential at their atoms. The two programs' energies are matched at the small cell's highest filled and lowest empty levels, and our DFT code's unfolded weights are scaled to match VASP's in the small cell. The superlattice, the spin–orbit shift and the structures that are shown are the small cell's.", "check_against_measurements": {"summary": "Against ten measured wurtzite junctions, all with GaN or ZnO as one side, changes in the barrier for holes were worse than predicting none. That comes from ScAlN on GaN, which missed a second-hand value (Jin et al., 2020, as quoted by Lonergan et al., 2026) by 0.79 eV. Our DFT code gives the same barrier within 0.01, and the cause is unchecked. Scandium was left out of these rules after that was seen. The other nine missed by 0.07 on average, where their measured barriers average only 0.11 and none is over 0.25, so they miss the bar too. Of four barriers for electrons, two came out at about half the measured value, and one at over twice it. Larger barriers are unchecked, and the gaps weren't scored.", "properties": {"barrier for electrons": {"bar": "missed, with only four measured junctions against the six needed, which were 0.18 eV off on barriers that average 0.33", "least_change_taken_as_resolved": "0.35 eV"}, "barrier for holes": {"bar": "missed, with an error in a change of 0.25 eV, or 0.09 without one junction with scandium, where predicting no change has 0.17 and the bar is half of that", "least_change_taken_as_resolved": "0.35 eV"}}, "failed": {"barrier for holes, counting one junction with scandium, which was then left out of the family": "an error in a change of 0.25 eV, against a bar of 0.09 and 0.17 for predicting no change"}}, "limits": "The atoms are at rest and the interfaces abrupt. Each layer is taken as coherent and uniform, whether or not it could be grown so. This method's gaps are mostly too small, by up to about 0.3 eV in cubic III–V compounds, 0.5 in cubic II–VI ones and 0.9 in ZnO, so it can close a narrow gap that is really open. In the second layer, the small cell lines indium up in a chain, which tends to lift and split its top valence levels. That is why the edges are from larger cells. The splitting and the structures that are shown, the superlattice's too, have the chain, and aren't the random alloy's. The random cells' standard errors are only from the scatter between them, and their edges aren't known to have converged with their size. In the second layer, the highest level of some random cells is a tail state with little of Γ's weight, and their band itself lies lower. The alloy of the first layer has only its small cell. An alloy's small cell can split its top valence bands without any strain, which lifts its valence edge. The small cell also mixes the valleys, so the conduction edge can lie 0.3 eV or more above the cell's lowest level, and is then uncertain by about 0.1. The check against measurements was made without the larger cells, so it doesn't test that step.", "definition": "A barrier is the step in energy that a carrier meets in passing from the first layer into the second, as the mean of the superlattice's two interfaces. For electrons it is the second layer's conduction edge less the first's, and for holes the first layer's valence edge less the second's.", "barriers_eV": {"HSE06": {"electrons": -0.628, "holes": -0.152}, "HSE06 with spin–orbit coupling": {"electrons": -0.628, "holes": -0.147}}, "alignment_as_calculated": "of type I, with both carriers in the second layer, though its smaller barrier is near enough to zero for the method's error to change the type", "first_layer": {"material": "Al0.6875Ga0.3125N", "cell": "one special quasirandom structure of 32 atoms", "unstrained_a_by_Vegards_law_A": 3.127, "mean_strain_in_plane_percent": 0.0, "strain_along_growth_axis_percent": -0.03, "mean_tensile_stress_in_plane_GPa": -0.3, "mean_bond_lengths_A": {"Al–N": 1.891, "Ga–N": 1.94}, "band_gap_eV": {"HSE06": 4.771, "HSE06 with spin–orbit coupling": 4.769}, "HSE06_valleys_above_conduction_edge_eV": {"Γ": [0.0], "U": [1.19, 1.2, 1.2], "K": [1.54], "M": [1.98, 2.0, 1.99]}, "r2SCAN_splitting_of_top_two_valence_bands_by_strain_and_the_cells_low_symmetry_eV": 0.019, "structure_before_relaxing": {"cell_A": [[10.072, 0.0, 0.0], [0.0, 6.254, 0.0], [0.0, -3.127, 5.416]], "symbols": ["Al", "N", "Al", "N", "Al", "N", "Al", "N", "Al", "N", "Ga", "N", "Ga", "N", "Al", "N", "Al", "N", "Ga", "N", "Al", "N", "Ga", "N", "Al", "N", "Ga", "N", "Al", "N", "Al", "N"], "positions_A": [[1.259, -0.0, 1.805], [3.148, -0.0, 1.805], [3.777, 1.564, 0.903], [0.63, 1.564, 0.903], [1.259, -1.564, 4.513], [3.148, -1.564, 4.513], [3.777, -0.0, 3.611], [0.63, -0.0, 3.611], [1.259, 3.127, 1.805], [3.148, 3.127, 1.805], [3.777, 4.69, 0.903], [0.63, 4.69, 0.903], [1.259, 1.564, 4.513], [3.148, 1.564, 4.513], [3.777, 3.127, 3.611], [0.63, 3.127, 3.611], [6.295, -0.0, 1.805], [8.184, -0.0, 1.805], [8.813, 1.564, 0.903], [5.666, 1.564, 0.903], [6.295, -1.564, 4.513], [8.184, -1.564, 4.513], [8.813, -0.0, 3.611], [5.666, -0.0, 3.611], [6.295, 3.127, 1.805], [8.184, 3.127, 1.805], [8.813, 4.69, 0.903], [5.666, 4.69, 0.903], [6.295, 1.564, 4.513], [8.184, 1.564, 4.513], [8.813, 3.127, 3.611], [5.666, 3.127, 3.611]]}, "structure_after_relaxing": {"cell_A": [[10.072, 0.0, 0.0], [0.0, 6.254, 0.0], [0.0, -3.127, 5.415]], "symbols": ["Al", "N", "Al", "N", "Al", "N", "Al", "N", "Al", "N", "Ga", "N", "Ga", "N", "Al", "N", "Al", "N", "Ga", "N", "Al", "N", "Ga", "N", "Al", "N", "Ga", "N", "Al", "N", "Al", "N"], "positions_A": [[1.268, 0.004, 1.806], [3.16, 0.034, 1.826], [3.762, 1.565, 0.902], [0.698, 1.563, 0.899], [1.267, -1.568, 4.509], [3.171, -1.566, 4.51], [3.774, -0.007, 3.609], [0.676, -0.036, 3.591], [1.255, 3.125, 1.812], [3.149, 3.092, 1.83], [3.781, 4.687, 0.91], [0.681, 4.692, 0.942], [1.261, 1.571, 4.505], [3.209, 1.566, 4.473], [3.777, 3.133, 3.607], [0.618, 3.167, 3.591], [6.256, 0.007, 1.807], [8.137, 0.006, 1.804], [8.807, 1.564, 0.899], [5.661, 1.567, 0.902], [6.255, -1.566, 4.512], [8.148, -1.599, 4.495], [8.795, -0.006, 3.61], [5.671, -0.002, 3.611], [6.27, 3.119, 1.81], [8.16, 3.121, 1.844], [8.792, 4.69, 0.905], [5.731, 4.687, 0.903], [6.267, 1.566, 4.504], [8.165, 1.597, 4.489], [8.791, 3.131, 3.609], [5.667, 3.129, 3.607]]}}, "second_layer": {"material": "In0.1875Al0.8125N", "cell": "one special quasirandom structure of 32 atoms, and 12 random cells of 256 for its edges", "unstrained_a_by_Vegards_law_A": 3.184, "mean_strain_in_plane_percent": -1.62, "strain_along_growth_axis_percent": 1.18, "mean_tensile_stress_in_plane_GPa": -6.8, "mean_bond_lengths_A": {"Al–N": 1.893, "In–N": 2.088}, "band_gap_eV": {"HSE06": 3.991, "HSE06 with spin–orbit coupling": 3.994}, "standard_errors_of_the_random_cells_mean_eV": {"valence_edge": 0.013, "conduction_edge": 0.006, "gap": 0.016}, "small_cells_HSE06_valleys_above_its_own_conduction_edge_eV": {"Γ": [0.0], "U": [1.58, 1.72, 1.58], "K": [2.07], "M": [2.26, 2.61, 2.26]}, "small_cells_r2SCAN_splitting_of_top_two_valence_bands_by_strain_and_its_low_symmetry_eV": 0.438, "small_cells_own_highest_level_above_the_valence_edge_eV": 0.271, "structure_before_relaxing": {"cell_A": [[10.072, 0.0, 0.0], [0.0, 6.254, 0.0], [0.0, -3.127, 5.569]], "symbols": ["In", "N", "Al", "N", "Al", "N", "Al", "N", "In", "N", "Al", "N", "Al", "N", "In", "N", "Al", "N", "Al", "N", "Al", "N", "Al", "N", "Al", "N", "Al", "N", "Al", "N", "Al", "N"], "positions_A": [[1.259, -0.0, 1.856], [3.148, -0.0, 1.856], [3.777, 1.564, 0.928], [0.63, 1.564, 0.928], [1.259, -1.564, 4.641], [3.148, -1.564, 4.641], [3.777, -0.0, 3.713], [0.63, -0.0, 3.713], [1.259, 3.127, 1.856], [3.148, 3.127, 1.856], [3.777, 4.69, 0.928], [0.63, 4.69, 0.928], [1.259, 1.564, 4.641], [3.148, 1.564, 4.641], [3.777, 3.127, 3.713], [0.63, 3.127, 3.713], [6.295, -0.0, 1.856], [8.184, -0.0, 1.856], [8.813, 1.564, 0.928], [5.666, 1.564, 0.928], [6.295, -1.564, 4.641], [8.184, -1.564, 4.641], [8.813, -0.0, 3.713], [5.666, -0.0, 3.713], [6.295, 3.127, 1.856], [8.184, 3.127, 1.856], [8.813, 4.69, 0.928], [5.666, 4.69, 0.928], [6.295, 1.564, 4.641], [8.184, 1.564, 4.641], [8.813, 3.127, 3.713], [5.666, 3.127, 3.713]]}, "structure_after_relaxing": {"cell_A": [[10.072, 0.0, 0.0], [0.0, 6.254, 0.0], [0.0, -3.127, 5.58]], "symbols": ["In", "N", "Al", "N", "Al", "N", "Al", "N", "In", "N", "Al", "N", "Al", "N", "In", "N", "Al", "N", "Al", "N", "Al", "N", "Al", "N", "Al", "N", "Al", "N", "Al", "N", "Al", "N"], "positions_A": [[1.27, -0.0, 1.872], [3.409, 0.0, 1.88], [3.86, 1.57, 0.897], [0.464, 1.542, 0.767], [1.176, -1.546, 4.674], [3.086, -1.439, 4.755], [3.792, 0.0, 3.764], [0.557, -0.0, 3.836], [1.204, 3.127, 1.85], [3.321, 3.127, 1.717], [3.86, 4.684, 0.897], [0.464, 4.712, 0.767], [1.176, 1.546, 4.674], [3.086, 1.439, 4.755], [3.79, 3.127, 3.74], [0.587, 3.127, 3.851], [6.262, 0.0, 1.874], [8.159, -0.0, 1.893], [8.701, 1.554, 0.91], [5.752, 1.564, 0.892], [6.33, -1.55, 4.647], [8.185, -1.553, 4.652], [8.751, 0.0, 3.73], [5.691, 0.0, 3.73], [6.327, 3.127, 1.845], [8.212, 3.127, 1.875], [8.701, 4.7, 0.91], [5.752, 4.69, 0.892], [6.33, 1.55, 4.647], [8.185, 1.553, 4.652], [8.742, 3.127, 3.738], [5.901, 3.127, 3.701]]}}, "superlattice_before_relaxing": {"cell_A": [[10.072, 0.0, 0.0], [0.0, 6.254, 0.0], [0.0, 0.0, 21.989]], "symbols": ["Al", "N", "Al", "N", "Al", "N", "Al", "N", "Al", "N", "Ga", "N", "Ga", "N", "Al", "N", "Al", "N", "Ga", "N", "Al", "N", "Ga", "N", "Al", "N", "Ga", "N", "Al", "N", "Al", "N", "Al", "N", "Al", "N", "Al", "N", "Al", "N", "Al", "N", "Ga", "N", "Ga", "N", "Al", "N", "Al", "N", "Ga", "N", "Al", "N", "Ga", "N", "Al", "N", "Ga", "N", "Al", "N", "Al", "N", "In", "N", "Al", "N", "Al", "N", "Al", "N", "In", "N", "Al", "N", "Al", "N", "In", "N", "Al", "N", "Al", "N", "Al", "N", "Al", "N", "Al", "N", "Al", "N", "Al", "N", "Al", "N", "In", "N", "Al", "N", "Al", "N", "Al", "N", "In", "N", "Al", "N", "Al", "N", "In", "N", "Al", "N", "Al", "N", "Al", "N", "Al", "N", "Al", "N", "Al", "N", "Al", "N", "Al", "N"], "positions_A": [[1.268, 0.004, 1.806], [3.16, 0.034, 1.826], [3.762, 1.565, 0.902], [0.698, 1.563, 0.899], [1.267, 4.686, 4.509], [3.171, 4.688, 4.51], [3.774, 6.247, 3.609], [0.676, 6.218, 3.591], [1.255, 3.125, 1.812], [3.149, 3.092, 1.83], [3.781, 4.687, 0.91], [0.681, 4.692, 0.942], [1.261, 1.571, 4.505], [3.209, 1.566, 4.473], [3.777, 3.133, 3.607], [0.618, 3.167, 3.591], [6.256, 0.007, 1.807], [8.137, 0.006, 1.804], [8.807, 1.564, 0.899], [5.661, 1.567, 0.902], [6.255, 4.688, 4.512], [8.148, 4.655, 4.495], [8.795, 6.248, 3.61], [5.671, 6.252, 3.611], [6.27, 3.119, 1.81], [8.16, 3.121, 1.844], [8.792, 4.69, 0.905], [5.731, 4.687, 0.903], [6.267, 1.566, 4.504], [8.165, 1.597, 4.489], [8.791, 3.131, 3.609], [5.667, 3.129, 3.607], [1.268, 3.131, 7.22], [3.16, 3.161, 7.241], [3.762, 4.692, 6.317], [0.698, 4.69, 6.314], [1.267, 1.559, 9.924], [3.171, 1.561, 9.925], [3.774, 3.12, 9.024], [0.676, 3.091, 9.005], [1.255, 6.252, 7.226], [3.149, 6.219, 7.244], [3.781, 1.56, 6.325], [0.681, 1.565, 6.356], [1.261, 4.698, 9.92], [3.209, 4.693, 9.887], [3.777, 0.006, 9.022], [0.618, 0.04, 9.005], [6.256, 3.134, 7.222], [8.137, 3.133, 7.219], [8.807, 4.691, 6.313], [5.661, 4.694, 6.316], [6.255, 1.561, 9.927], [8.148, 1.528, 9.91], [8.795, 3.122, 9.025], [5.671, 3.125, 9.026], [6.27, 6.246, 7.224], [8.16, 6.248, 7.258], [8.792, 1.563, 6.32], [5.731, 1.56, 6.318], [6.267, 4.693, 9.918], [8.165, 4.724, 9.904], [8.791, 0.004, 9.024], [5.667, 0.002, 9.022], [1.27, 6.254, 12.701], [3.409, -0.0, 12.709], [3.86, 1.57, 11.726], [0.464, 1.542, 11.596], [1.176, 4.708, 15.503], [3.086, 4.815, 15.584], [3.792, -0.0, 14.593], [0.557, -0.0, 14.665], [1.204, 3.127, 12.679], [3.321, 3.127, 12.546], [3.86, 4.684, 11.726], [0.464, 4.712, 11.596], [1.176, 1.546, 15.503], [3.086, 1.439, 15.584], [3.79, 3.127, 14.569], [0.587, 3.127, 14.68], [6.262, 0.0, 12.703], [8.159, -0.0, 12.723], [8.701, 1.554, 11.739], [5.752, 1.564, 11.721], [6.33, 4.704, 15.476], [8.185, 4.701, 15.481], [8.751, -0.0, 14.559], [5.691, -0.0, 14.559], [6.327, 3.127, 12.674], [8.212, 3.127, 12.704], [8.701, 4.7, 11.739], [5.752, 4.69, 11.721], [6.33, 1.55, 15.476], [8.185, 1.553, 15.481], [8.742, 3.127, 14.567], [5.901, 3.127, 14.53], [1.27, 3.127, 18.281], [3.409, 3.127, 18.289], [3.86, 4.697, 17.306], [0.464, 4.669, 17.176], [1.176, 1.581, 21.083], [3.086, 1.688, 21.164], [3.792, 3.127, 20.173], [0.557, 3.127, 20.245], [1.204, 6.254, 18.259], [3.321, -0.0, 18.127], [3.86, 1.557, 17.306], [0.464, 1.585, 17.176], [1.176, 4.673, 21.083], [3.086, 4.566, 21.164], [3.79, -0.0, 20.149], [0.587, -0.0, 20.26], [6.262, 3.127, 18.283], [8.159, 3.127, 18.303], [8.701, 4.681, 17.319], [5.752, 4.691, 17.301], [6.33, 1.577, 21.056], [8.185, 1.574, 21.061], [8.751, 3.127, 20.139], [5.691, 3.127, 20.139], [6.327, 0.0, 18.254], [8.212, -0.0, 18.284], [8.701, 1.573, 17.319], [5.752, 1.563, 17.301], [6.33, 4.677, 21.056], [8.185, 4.68, 21.061], [8.742, -0.0, 20.147], [5.901, 0.0, 20.11]]}, "superlattice_after_relaxing": {"cell_A": [[10.072, 0.0, 0.0], [0.0, 6.254, 0.0], [0.0, 0.0, 21.989]], "symbols": ["Al", "N", "Al", "N", "Al", "N", "Al", "N", "Al", "N", "Ga", "N", "Ga", "N", "Al", "N", "Al", "N", "Ga", "N", "Al", "N", "Ga", "N", "Al", "N", "Ga", "N", "Al", "N", "Al", "N", "Al", "N", "Al", "N", "Al", "N", "Al", "N", "Al", "N", "Ga", "N", "Ga", "N", "Al", "N", "Al", "N", "Ga", "N", "Al", "N", "Ga", "N", "Al", "N", "Ga", "N", "Al", "N", "Al", "N", "In", "N", "Al", "N", "Al", "N", "Al", "N", "In", "N", "Al", "N", "Al", "N", "In", "N", "Al", "N", "Al", "N", "Al", "N", "Al", "N", "Al", "N", "Al", "N", "Al", "N", "Al", "N", "In", "N", "Al", "N", "Al", "N", "Al", "N", "In", "N", "Al", "N", "Al", "N", "In", "N", "Al", "N", "Al", "N", "Al", "N", "Al", "N", "Al", "N", "Al", "N", "Al", "N", "Al", "N"], "positions_A": [[1.256, -0.001, 1.814], [3.155, 0.033, 1.809], [3.746, 1.592, 0.913], [0.673, 1.568, 0.96], [1.255, 4.686, 4.503], [3.164, 4.691, 4.514], [3.767, 6.246, 3.601], [0.664, 6.214, 3.589], [1.244, 3.13, 1.839], [3.138, 3.093, 1.867], [3.75, 4.661, 0.904], [0.678, 4.688, 0.95], [1.248, 1.571, 4.492], [3.202, 1.562, 4.476], [3.773, 3.133, 3.624], [0.598, 3.17, 3.6], [6.238, 0.004, 1.772], [8.121, 0.002, 1.768], [8.793, 1.574, 0.875], [5.653, 1.569, 0.852], [6.246, 4.689, 4.505], [8.135, 4.658, 4.492], [8.78, 6.248, 3.591], [5.664, 6.251, 3.588], [6.253, 3.123, 1.784], [8.14, 3.126, 1.828], [8.792, 4.682, 0.873], [5.71, 4.686, 0.846], [6.259, 1.565, 4.496], [8.153, 1.595, 4.485], [8.772, 3.133, 3.602], [5.661, 3.13, 3.592], [1.262, 3.132, 7.188], [3.158, 3.165, 7.252], [3.76, 4.692, 6.319], [0.687, 4.69, 6.293], [1.246, 1.55, 9.854], [3.167, 1.543, 9.938], [3.762, 3.127, 9.049], [0.678, 3.094, 8.953], [1.249, 6.25, 7.189], [3.145, 6.216, 7.243], [3.775, 1.561, 6.33], [0.673, 1.566, 6.333], [1.255, 4.706, 9.858], [3.228, 4.711, 9.95], [3.771, 0.001, 9.021], [0.611, 0.035, 8.939], [6.249, 3.134, 7.234], [8.13, 3.133, 7.243], [8.794, 4.691, 6.32], [5.657, 4.693, 6.316], [6.269, 1.558, 9.937], [8.139, 1.523, 9.961], [8.793, 3.124, 9.064], [5.661, 3.125, 9.047], [6.263, 6.247, 7.231], [8.149, 6.248, 7.273], [8.782, 1.563, 6.326], [5.725, 1.561, 6.317], [6.267, 4.696, 9.938], [8.144, 4.73, 9.96], [8.783, 0.002, 9.048], [5.659, 0.002, 9.035], [1.27, 6.261, 12.693], [3.406, 0.0, 12.724], [3.869, 1.543, 11.711], [0.484, 1.537, 11.527], [1.196, 4.707, 15.514], [3.102, 4.807, 15.575], [3.803, -0.001, 14.598], [0.573, 0.001, 14.672], [1.197, 3.121, 12.654], [3.314, 3.126, 12.488], [3.884, 4.71, 11.727], [0.463, 4.718, 11.577], [1.196, 1.546, 15.517], [3.102, 1.445, 15.574], [3.79, 3.126, 14.527], [0.606, 3.125, 14.678], [6.281, 0.003, 12.737], [8.181, 0.004, 12.756], [8.715, 1.544, 11.758], [5.755, 1.562, 11.773], [6.339, 4.701, 15.484], [8.198, 4.698, 15.489], [8.768, 0.0, 14.579], [5.703, -0.0, 14.579], [6.347, 3.122, 12.698], [8.237, 3.122, 12.721], [8.698, 4.709, 11.765], [5.768, 4.69, 11.779], [6.34, 1.551, 15.485], [8.198, 1.554, 15.49], [8.761, 3.126, 14.579], [5.905, 3.126, 14.545], [1.275, 3.126, 18.327], [3.411, 3.123, 18.273], [3.865, 4.696, 17.302], [0.487, 4.671, 17.2], [1.198, 1.591, 21.156], [3.089, 1.71, 21.142], [3.809, 3.122, 20.141], [0.545, 3.124, 20.308], [1.208, 6.254, 18.313], [3.323, 0.0, 18.128], [3.865, 1.555, 17.298], [0.487, 1.582, 17.201], [1.186, 4.668, 21.143], [3.065, 4.547, 21.084], [3.802, 0.008, 20.157], [0.58, 0.006, 20.34], [6.275, 3.126, 18.271], [8.174, 3.126, 18.285], [8.72, 4.681, 17.317], [5.758, 4.691, 17.304], [6.316, 1.58, 21.046], [8.184, 1.58, 21.011], [8.753, 3.124, 20.109], [5.704, 3.127, 20.115], [6.337, -0.0, 18.247], [8.226, -0.0, 18.275], [8.72, 1.572, 17.317], [5.758, 1.561, 17.303], [6.329, 4.674, 21.035], [8.195, 4.676, 21.004], [8.743, 0.004, 20.131], [5.911, 0.001, 20.097]]}, "run_times": ["r²SCAN+rVV10 relaxation of the 32-atom cell in our DFT code (32 atoms): 11 s on 16 vCPUs (AMD EPYC).", "HSE06 levels of the 32-atom cell in our DFT code (32 atoms): 26 s on 16 vCPUs (Intel Xeon).", "r²SCAN+rVV10 relaxation of a random cell of 256 atoms in our DFT code, 12 runs (256 atoms): 98 to 428 s each on 32 vCPUs (AMD EPYC, Intel Xeon).", "HSE06 levels of a random cell of 256 atoms in our DFT code, 6 runs (256 atoms): 71 to 202 s each on 32 vCPUs (AMD EPYC, Intel Xeon).", "HSE06 levels of a random cell of 256 atoms in our DFT code, 6 runs (256 atoms): 13 to 21 s each on one H100."]}